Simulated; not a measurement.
{"formula": "Ta2Al", "space_group": "P4_2/mnm", "property": "relaxed structure and ground state", "method": {"name": "r²SCAN-L", "program": "VASP 6.6.1", "in_general": "The crystal is relaxed with density functional theory in VASP, a plane-wave PAW code, using r²SCAN-L, a meta-GGA functional that takes the density's Laplacian in place of the orbitals' kinetic energy, with spin. DFT starts from a learned potential's guess (PET-MAD or PET-OMat) where that lies near the starting structure, and from the starting structure too where the guess goes far. A few collinear magnetic orders are tried wherever a moment survives, and the relaxation keeps the starting symmetry unless such an order lowers it. All this is at 0 K, for perfectly ordered crystals, without zero-point energy, spin–orbit coupling, a Hubbard U or long-range dispersion forces. VASP gives the energies, forces and stresses, and our own optimiser moves the atoms and the cell, with the stress corrected for the finite cutoff. With moments it converges badly in VASP at these settings. In our tests on 16 small magnets a tenth of its runs failed, and only four crystals had a result after four or more hours on 16 CPUs. Four elements that it doesn't take here converged in it to energies that seem too low by over 0.1 eV per atom, and a compound could do the same.", "caveats": ["In our tests this functional took one or more elements, which it isn't run on, to energies that seem too low by over 0.1 eV per atom. A compound could do the same."]}, "structure": {"cell": {"a": 9.906, "c": 5.205}, "sites": [["Ta", "4f", 0.3981, 0.3981, 0], ["Ta", "8i", 0.1294, 0.4642, 0], ["Ta", "8j", 0.1816, 0.1816, 0.2515], ["Al", "2a", 0, 0, 0], ["Al", "8i", 0.0665, 0.7381, 0]], "relaxed_in": "r²SCAN-L", "starting_structure": "a calculated one from the Materials Project", "before_relaxation": {"space_group": "P4_2/mnm", "cell": {"a": 9.905, "c": 5.195}, "sites": [["Ta", "4f", 0.398, 0.398, 0], ["Ta", "8i", 0.1292, 0.4642, 0], ["Ta", "8j", 0.1814, 0.1814, 0.2518], ["Al", "2a", 0, 0, 0], ["Al", "8i", 0.0664, 0.7376, 0]]}}, "values": {"volume_Å3_per_atom": 17.03, "density_g_per_cm3": 12.64, "formation_energy_eV_per_atom": -0.285, "band_gap_eV": 0.0, "magnetic_order": "none"}, "notes_on_the_results": {"notes": ["Relaxed Ta₂Al: space group P4_2/mnm, 30 atoms in the primitive cell, 17.03 Å³ per atom, 12.64 g/cm³", "Neighbours: Ta1 has 9 Ta at 2.74 to 3.30 Å and 6 Al (2 at 2.97 and 4 at 3.07 Å). Ta2 has 10 Ta (2 at 2.66 to 2.74 and 8 at 3.13 to 3.21 Å) and 4 Al (1 at 2.78, 1 at 2.79 and 2 at 2.83 Å). Ta3 has 9 Ta (2 at 2.59 to 2.62 and 7 at 3.13 to 3.30 Å) and 5 Al (1 at 2.86, 2 at 2.87 and 2 at 2.90 Å). Al1 has 4 Al at 2.68 Å and 8 Ta (4 at 2.86 and 4 at 2.97 Å) [icosahedron]. Al2 has 2 Al at 2.68 and 2.74 Å and 10 Ta at 2.78 to 3.07 Å [icosahedron].", "Formation energy: −0.285 eV per atom, from bcc Ta (space group Im-3m) and fcc Al (space group Fm-3m).", "Magnetism: no moments. No lower state came from starting with parallel spins.", "Band gap (r²SCAN-L): none, so it is a metal. The density of states at the Fermi level, averaged over about 0.1 eV, is 0.57 per eV per atom."]}, "run_times": {"this_calculation": ["The learned potential PET-MAD, first guess at the structure, which DFT may not use (30 atoms): 12 s on 4 vCPUs (Intel Xeon).", "VASP, r²SCAN-L single point (30 atoms, 12 k-points, spin-polarised, light settings): 2.4 h on 4 vCPUs (AMD EPYC).", "VASP, r²SCAN-L single point, 3 runs (30 atoms): from 7.5 min (54 k-points, light settings) to 24 min (54 k-points, spin-polarised, light settings) on 16 vCPUs (AMD EPYC), summing to 46 min.", "The learned potential PET-OMat, finite-difference Hessian to precondition DFT's relaxation (30 atoms): 15 s on 4 vCPUs (AMD EPYC).", "VASP, r²SCAN-L relaxation (30 atoms, 54 k-points, 4 steps): 30 min on 16 vCPUs (AMD EPYC).", "VASP, r²SCAN-L single point with band energies (30 atoms, 80 k-points, bands at 54 k-points): 21 min on 16 vCPUs (Intel Xeon).", "Together these used 36 vCPU-hours."]}}